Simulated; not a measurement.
{"formula": "Ru2ZrSi", "space_group": "Fm-3m", "property": "band gap under pressure", "method": {"name": "r²SCAN, from cells of slightly less and more volume with the shape and atoms relaxed, at 0 K", "program": "dft", "known_error": "In our tests of r²SCAN on nine mostly stiff crystals without moments, the gap's dE/d ln V was on average 1.0 eV from the measured one and its dE/dP 7 meV per GPa, though a soft crystal's error per GPa can be many times that."}, "notes": ["The remaining notes are on the crystal's structure and ground state.", "In an intermetallic compound, boride, carbide or silicide of a transition metal, the gap in r²SCAN can be too wide as well as too narrow."], "values": {"gap_slope_with_pressure_meV_per_GPa": 6.1, "gap_slope_with_log_volume_eV": -1.44, "least_direct_gap_slope_with_log_volume_eV": -1.62, "hydrostatic_bulk_modulus_GPa": 236}, "structure": {"cell": {"a": 6.176}, "sites": [["Ru", "8c", 0.25, 0.25, 0.25], ["Zr", "4a", 0, 0, 0], ["Si", "4b", 0.5, 0.5, 0.5]], "relaxed_in": "r²SCAN", "starting_structure": "a calculated one from the Materials Project"}, "ground_state": {"method": "r²SCAN", "program": "dft", "energy_above_hull_meV_per_atom": 0, "band_gap_eV": 0.4, "magnetic_order": "none"}, "notes_on_the_results": {"notes": ["With 2% less and more volume (steps of 0.02 in ln V), and the shape and atoms relaxed, the pressure changes by +4.94 and −4.51 GPa, which is a bulk modulus of 236 GPa.", "The r²SCAN gap changes by +29 meV when squeezed and by −29 meV when stretched, so dE/d ln V is −1.44 eV and dE/dP is 6.1 meV per GPa.", "The least direct gap changes by +33 meV when squeezed and by −32 meV when stretched, so its dE/d ln V is −1.62 eV and its dE/dP is 6.9 meV per GPa."]}, "run_times": {"this_property": ["r²SCAN relaxation in a fixed cell, 3 runs (4 atoms, 9×9×9 k-mesh, 1 step): 6 to 7 s each on 4 vCPUs (AMD EPYC), summing to 20 s.", "r²SCAN single point with band energies, 3 runs (4 atoms, 7×7×7 k-mesh, bands at 33 k-points): 5 s each on 4 vCPUs (AMD EPYC), summing to 15 s.", "Together these used 2.3 vCPU-minutes."]}}